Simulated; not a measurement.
{"formula": "Cs4KMg3F12", "space_group": "Im-3m", "property": "magnetic ground state among collinear orders", "method": {"name": "r²SCAN", "program": "dft", "known_error": "On oxides and halides that come out as metals without a U in our tests, it told rightly whether a magnet has a net moment or is an antiferromagnet in 25 of 44, and gave moments to 32 of 38 that have no magnetic order. Its competing phases and elements may have used any of our builds. Put on one zero, their energies agreed within 0.13 meV per atom in nine of ten, but about one magnetic run in fifty ended in another state."}, "notes": ["The moments are spins alone, and a site's is that within a sphere whose radius is about 0.4 of its atom's shortest bond.", "A label such as F1 counts that element's sites, in the structure's order.", "Without a U, r²SCAN can turn an insulating oxide or halide with moments into a metal.", "r²SCAN can give a metal moments that are too large, or that the real one lacks, and can choose the wrong order."], "caution": "Some of these results are doubtful; see the notes after them.", "structure": {"cell": {"a": 8.73}, "sites": [["Cs", "8c", 0.25, 0.25, 0.25], ["K", "2a", 0, 0, 0], ["Mg", "6b", 0, 0.5, 0.5], ["F", "12d", 0.25, 0, 0.5], ["F", "12e", 0.2848, 0, 0]], "relaxed_in": "r²SCAN", "starting_structure": "a calculated one from the Alexandria database"}, "values": {"magnetic_order": "ferromagnetic", "kind_of_order_is_decided_in_this_method": false, "net_moment_μB_per_formula_unit": 1.0, "magnetisation_T": 0.035, "site_moments_μB": {"F1": 0.09, "F2": 0.07}, "spin_polarisation_at_fermi_level_percent": -99, "whole_band_gap_of_the_insulating_spin_eV": 8.34, "list_of_orders": [{"order": "parallel spins", "energy_meV_per_magnetic_atom": 0}, {"order": "no moments", "energy_meV_per_magnetic_atom": 3.3}]}, "ground_state": {"method": "r²SCAN", "program": "dft", "energy_above_hull_meV_per_atom": 71}, "notes_on_the_results": {"notes": ["By their coarse meshes of k-points, the list's energies can be several meV off.", "The polarisation is averaged over about 0.1 eV, and is negative since it favours the minority spin.", "The magnetic order is undecided, since the lowest states are too close to rank with confidence. One of them has no moments, and the values are for another.", "No state is clearly lower than this one, of those found from eight collinear starts. The list's distances and energies, per F, are from rougher runs with fewer k-points, on the structure relaxed from parallel spins. With the full k-points, and relaxed only where that promised a gain, the best other state lies 3.3 meV per F higher. One rougher run, whose opposed spins are slight within the atomic spheres, ended 2.6 meV per F above parallel spins, and isn't counted among the other states.", "The ground state's Fermi level lies less than 0.1 eV below a gap of about 8.2 eV, with 1 hole between them for every 20 atoms. A functional without exact exchange, or a high symmetry, can spread out a carrier that the real crystal traps. It is a half-metal, with its gap in the majority spin."]}}